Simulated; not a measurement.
{"material": "amorphous SiO₂/largely crystalline HfO₂ with an oxide layer of 75% Ta and 25% Al", "family": "dipole layers between amorphous silica and largely crystalline hafnia", "design": {"dopant": "Al", "codopant": "Ta", "share": 75}, "added_cations_1e14_per_cm2": {"Al": 1.81, "Ta": 5.44}, "method": "Learned potentials made this structure. NEP89 quenched the two films, and PET-MAD relaxed them, and then, with every mass set to 25 u, melted the middle of the stack at 5000 K, held it at 3200 K for 4.5 ps, cooled it to 1400 K in 9 ps and then to 100 K, and relaxed it. r²SCAN at 500 eV (PAW, Γ point, dipole correction) then relaxed it for up to 12 steps, towards 0.12 eV/Å. Atoms tagged 0 stayed where the potentials put them, and those tagged 2 moved as one body. The undoped stacks' and crystalline oxides' values were calculated beforehand in the DFT code, with the same PAW files. A threshold shift is the vacuum step of a blank, which is the same stack with a layer of HfO₂, less this stack's.", "check_against_measurements": "This method missed its check: for six elements, differences between mean shifts were 0.32 V off, where 0.25 was allowed and predicting no change gives 0.44. That supports a large change's direction, and not its size. The other quantities are unchecked. Measured with Al alone, in other stacks: +40 mV for each 10¹⁴/cm² (Suarez-Segovia et al., IEEE Electron Device Letters), and +0.12 V for 0.56 nm of its oxide (Zheng et al., IEEE Transactions on Electron Devices, 2022).", "limits": "There is no silicon channel, gate metal or fixed charge, and the layer was put at the interface by hand. The potentials have no explicit long-range electrostatics. PET-MAD's energies favour large dipoles more than r²SCAN's do, so it probably exaggerates differences between layers. The slab's free faces can set its gap. The melt's height is fixed by an assumed volume for each oxide, which the added thickness mostly repeats.", "note": "This is one small glass. Its step scatters from glass to glass by 0.6 to 1.2 V, depending on the layer, so only the mean of many is a prediction. A state's shares are as the DFT code divides it among the atoms, and another division would give other shares.", "zero_of_the_shifts": "The blank only adds HfO₂ to HfO₂, which should shift nothing, yet its vacuum step lies 0.26 ± 0.05 V from that of the stack with no layer, for an unknown cause. So the zero of these shifts is unsure by about that much, and those from the blank were mostly more negative than the measured ones.", "threshold_shift_of_all_cells_V": {"mean": 0.017, "standard_error": 0.079, "cells": 126, "mean_from_the_stack_with_no_layer": 0.278}, "r2SCAN": {"vacuum_step_hafnia_less_silica_eV": -2.258, "slab_gap_eV": 3.849, "highest_filled_state_shares": {"Si": 0.03, "O": 0.96, "Hf": 0.0, "Al": 0.01, "Ta": 0.0}, "lowest_empty_state_shares": {"Si": 0.01, "O": 0.35, "Hf": 0.16, "Al": 0.0, "Ta": 0.48}, "threshold_shift_V": 0.236, "largest_force_left_eV_per_angstrom": 0.108, "dopants": {"Al": {"effective_coordination_number": 3.88, "oxygen_bond_angstrom": 1.746, "share_of_its_oxygens_on_Si": 0.62, "share_of_its_oxygens_on_Hf": 0.0}, "Ta": {"effective_coordination_number": 4.69, "oxygen_bond_angstrom": 1.92, "share_of_its_oxygens_on_Si": 0.28, "share_of_its_oxygens_on_Hf": 0.48}}, "Si_O_Si_bridges": 41, "oxygens_on_one_Si": 14, "O_O_bonds": 0}, "structure_from_the_learned_potentials": {"cell_angstrom": [10.5, 10.5, 30.0], "elements": "Si O Si O Si O Si Si O O O Si O Si O O O Si O O O O Si O Si O O O O Si O O O O O O Si Si Si Si Si O O O O O Si O O O O O O O O O Si O O O Si Si O O O Si O Si O O Si Si O O Hf Hf O O Hf O Hf O O O O Hf Hf O Hf O Hf O O Hf O O O O O Hf O Hf O O O O Hf O O O O Hf O O Hf O O Hf Hf O O Hf O Hf Hf O Hf O O O Hf O O O Hf O O O O O O Hf Hf O O O Al O O Ta O O O O O O O Ta Al O O Ta Ta Ta O O O O O Ta", "tags": "01010000111111011111110110011001001011101000011110000010000101001101001012122112212112211222111221112121111122121111221112221212122122122212122211111111111111111111111111", "positions_angstrom": [[3.743, 9.258, 7.57], [5.587, 3.559, 10.981], [0.996, 9.025, 6.729], [4.113, 1.41, 11.135], [5.669, 6.847, 7.736], [3.729, 0.395, 7.784], [1.188, 6.043, 6.409], [9.689, 3.949, 6.178], [5.609, 6.107, 17.93], [10.116, 6.838, 11.987], [7.35, 3.413, 12.828], [8.684, 1.526, 9.611], [1.576, 7.88, 10.767], [1.511, 4.291, 11.31], [6.398, 7.084, 9.161], [10.034, 6.738, 15.447], [0.542, 6.65, 19.395], [7.173, 3.752, 11.262], [0.388, 4.572, 10.162], [9.026, 0.514, 10.809], [3.106, 1.95, 15.454], [0.75, 3.347, 12.412], [3.985, 4.706, 6.531], [8.238, 6.88, 13.584], [8.767, 0.323, 12.389], [5.349, 4.508, 5.605], [6.988, 3.467, 7.439], [8.308, 2.95, 10.366], [9.403, 1.6, 13.208], [10.188, 5.199, 8.844], [9.614, 4.097, 7.805], [1.833, 10.392, 10.437], [8.946, 6.193, 9.128], [3.477, 3.138, 6.769], [1.922, 5.667, 12.095], [4.702, 2.614, 8.851], [1.883, 1.196, 14.68], [7.382, 2.467, 16.84], [4.275, 2.813, 10.41], [4.295, 1.884, 7.466], [10.248, 2.958, 13.623], [2.595, 9.152, 6.421], [4.532, 5.652, 7.781], [8.241, 4.316, 5.472], [0.747, 9.041, 8.339], [2.866, 3.652, 10.668], [1.195, 7.112, 12.117], [7.893, 7.826, 11.061], [7.164, 0.214, 12.71], [8.18, 1.117, 6.434], [0.695, 7.567, 6.062], [9.844, 1.242, 8.444], [0.072, 10.287, 6.24], [0.232, 5.026, 5.592], [9.292, 9.3, 12.674], [2.716, 5.594, 6.006], [6.854, 4.629, 6.287], [5.634, 1.477, 6.654], [7.288, 1.22, 8.845], [2.018, 1.009, 13.122], [9.772, 1.103, 6.792], [8.85, 7.765, 12.353], [5.046, 8.304, 7.234], [3.22, 8.6, 8.963], [7.399, 5.316, 10.98], [7.657, 6.584, 10.04], [6.85, 6.189, 6.797], [1.785, 9.015, 9.632], [0.929, 5.877, 8.02], [10.278, 2.436, 5.994], [8.926, 5.831, 14.642], [7.044, 1.832, 7.349], [7.067, 4.968, 20.237], [3.055, 3.019, 22.515], [3.636, 7.149, 17.258], [1.806, 6.511, 24.101], [5.909, 4.765, 24.525], [0.363, 4.792, 17.046], [3.469, 9.786, 20.121], [0.659, 4.762, 24.528], [1.806, 3.013, 24.101], [4.303, 1.234, 20.838], [8.304, 3.012, 22.515], [4.268, 3.168, 18.949], [4.816, 1.261, 17.47], [9.718, 8.261, 22.997], [7.056, 3.013, 24.102], [7.144, 2.851, 18.425], [2.875, 2.985, 20.416], [0.662, 8.262, 24.522], [4.468, 8.265, 22.997], [5.583, 10.015, 22.712], [8.812, 10.056, 19.055], [5.68, 1.661, 19.368], [8.867, 2.844, 16.35], [0.661, 1.264, 24.524], [8.303, 6.516, 22.515], [9.806, 3.149, 18.913], [7.314, 0.834, 16.754], [7.599, 9.662, 20.519], [3.102, 4.767, 24.473], [8.651, 6.496, 20.314], [0.332, 6.51, 22.712], [1.612, 4.447, 20.51], [4.233, 8.127, 20.858], [8.73, 6.402, 18.266], [0.287, 0.212, 19.605], [3.341, 6.373, 19.046], [0.334, 3.014, 22.711], [3.052, 10.012, 22.514], [4.219, 4.907, 20.94], [9.719, 4.761, 22.998], [1.635, 9.198, 19.938], [7.182, 1.405, 20.643], [5.647, 9.847, 17.05], [5.405, 4.964, 14.22], [8.353, 1.267, 24.473], [1.805, 10.012, 24.098], [8.886, 9.911, 16.979], [1.964, 1.284, 19.901], [3.953, 8.983, 17.982], [9.719, 1.264, 22.997], [5.91, 1.263, 24.527], [7.054, 6.514, 24.1], [8.394, 3.114, 20.352], [3.103, 8.263, 24.472], [5.487, 6.192, 19.91], [3.103, 1.265, 24.466], [9.317, 8.342, 20.926], [8.35, 4.764, 24.47], [4.468, 4.765, 22.998], [9.491, 4.762, 20.957], [8.354, 8.264, 24.473], [8.303, 10.015, 22.516], [2.172, 6.266, 20.583], [5.582, 3.014, 22.713], [3.053, 6.514, 22.515], [5.911, 8.266, 24.524], [9.75, 1.36, 20.888], [0.33, 10.012, 22.711], [6.899, 7.702, 20.266], [4.471, 1.263, 22.996], [7.057, 10.014, 24.102], [5.582, 6.516, 22.71], [9.57, 4.388, 14.126], [5.361, 10.013, 15.087], [2.862, 0.371, 11.732], [1.72, 10.2, 15.368], [7.278, 8.792, 17.061], [0.738, 8.557, 15.27], [10.41, 8.524, 17.289], [7.703, 5.571, 15.696], [4.973, 7.251, 15.738], [1.856, 7.312, 16.439], [10.5, 0.891, 17.659], [5.096, 1.986, 13.688], [4.056, 9.785, 12.535], [5.401, 0.21, 13.382], [6.082, 3.376, 13.995], [0.629, 2.326, 14.952], [4.04, 4.67, 16.517], [5.811, 5.593, 15.912], [3.723, 2.87, 16.993], [10.421, 6.572, 17.6], [6.28, 3.207, 15.878], [2.009, 2.858, 17.673], [1.35, 7.934, 13.55], [9.668, 9.565, 15.161], [5.846, 10.138, 19.28], [0.048, 2.907, 17.284]]}, "structure_after_r2SCAN": {"cell_angstrom": [10.5, 10.5, 30.0], "elements": "Si O Si O Si O Si Si O O O Si O Si O O O Si O O O O Si O Si O O O O Si O O O O O O Si Si Si Si Si O O O O O Si O O O O O O O O O Si O O O Si Si O O O Si O Si O O Si Si O O Hf Hf O O Hf O Hf O O O O Hf Hf O Hf O Hf O O Hf O O O O O Hf O Hf O O O O Hf O O O O Hf O O Hf O O Hf Hf O O Hf O Hf Hf O Hf O O O Hf O O O Hf O O O O O O Hf Hf O O O Al O O Ta O O O O O O O Ta Al O O Ta Ta Ta O O O O O Ta", "tags": "01010000111111011111110110011001001011101000011110000010000101001101001012122112212112211222111221112121111122121111221112221212122122122212122211111111111111111111111111", "positions_angstrom": [[3.743, 9.258, 7.57], [5.64, 3.401, 11.036], [0.996, 9.025, 6.729], [4.19, 1.256, 11.069], [5.669, 6.847, 7.736], [3.729, 0.395, 7.784], [1.188, 6.043, 6.409], [9.689, 3.949, 6.178], [5.827, 5.858, 17.819], [10.17, 6.693, 11.927], [7.481, 3.303, 12.792], [8.698, 1.491, 9.596], [1.589, 7.727, 10.671], [1.546, 4.155, 11.247], [6.398, 7.084, 9.161], [10.226, 6.51, 15.345], [0.751, 6.32, 19.251], [7.227, 3.672, 11.243], [0.418, 4.506, 10.124], [9.053, 0.439, 10.755], [3.247, 1.756, 15.394], [0.827, 3.139, 12.308], [3.985, 4.706, 6.531], [8.356, 6.732, 13.57], [8.858, 0.17, 12.323], [5.349, 4.508, 5.605], [6.988, 3.467, 7.439], [8.376, 2.917, 10.342], [9.502, 1.41, 13.188], [10.188, 5.199, 8.844], [9.614, 4.097, 7.805], [1.784, 10.282, 10.475], [8.946, 6.193, 9.128], [3.477, 3.138, 6.769], [1.968, 5.514, 12.048], [4.702, 2.614, 8.851], [2.04, 0.996, 14.618], [7.591, 2.201, 16.711], [4.325, 2.703, 10.416], [4.295, 1.884, 7.466], [10.374, 2.76, 13.553], [2.595, 9.152, 6.421], [4.532, 5.652, 7.781], [8.241, 4.316, 5.472], [0.747, 9.041, 8.339], [2.911, 3.515, 10.65], [1.254, 6.96, 12.025], [7.9, 7.73, 11.096], [7.261, 0.031, 12.64], [8.18, 1.117, 6.434], [0.695, 7.567, 6.062], [9.844, 1.242, 8.444], [0.072, 10.287, 6.24], [0.232, 5.026, 5.592], [9.413, 9.162, 12.59], [2.716, 5.594, 6.006], [6.854, 4.629, 6.287], [5.634, 1.477, 6.654], [7.288, 1.22, 8.845], [2.167, 0.845, 13.069], [9.772, 1.103, 6.792], [8.925, 7.631, 12.327], [5.046, 8.304, 7.234], [3.22, 8.6, 8.963], [7.363, 5.24, 10.93], [7.64, 6.534, 10.032], [6.85, 6.189, 6.797], [1.772, 8.942, 9.618], [0.929, 5.877, 8.02], [10.278, 2.436, 5.994], [9.09, 5.635, 14.554], [7.044, 1.832, 7.349], [7.268, 4.663, 20.083], [3.256, 2.68, 22.35], [3.821, 6.885, 17.154], [2.008, 6.171, 23.937], [6.111, 4.426, 24.36], [0.598, 4.522, 16.88], [3.638, 9.479, 19.968], [0.861, 4.422, 24.363], [2.008, 2.674, 23.936], [4.531, 0.91, 20.688], [8.506, 2.673, 22.351], [4.544, 2.876, 18.85], [5.005, 0.973, 17.338], [9.92, 7.922, 22.832], [7.258, 2.674, 23.937], [7.369, 2.537, 18.306], [3.078, 2.651, 20.234], [0.864, 7.922, 24.357], [4.67, 7.926, 22.832], [5.785, 9.675, 22.547], [9.016, 9.756, 18.892], [5.909, 1.317, 19.231], [9.08, 2.575, 16.242], [0.863, 0.924, 24.36], [8.505, 6.177, 22.35], [10.021, 2.865, 18.767], [7.499, 0.568, 16.594], [7.807, 9.342, 20.354], [3.304, 4.427, 24.309], [8.846, 6.167, 20.152], [0.534, 6.17, 22.547], [1.831, 4.119, 20.383], [4.425, 7.809, 20.702], [8.938, 6.11, 18.113], [0.505, -0.138, 19.431], [3.555, 6.053, 18.915], [0.536, 2.674, 22.546], [3.254, 9.673, 22.349], [4.427, 4.567, 20.795], [9.921, 4.422, 22.834], [1.832, 8.825, 19.78], [7.4, 1.071, 20.511], [5.822, 9.558, 16.858], [5.525, 4.753, 14.16], [8.555, 0.927, 24.308], [2.007, 9.672, 23.934], [9.055, 9.646, 16.828], [2.228, 0.874, 19.766], [4.136, 8.718, 17.862], [9.921, 0.924, 22.833], [6.112, 0.924, 24.362], [7.256, 6.175, 23.936], [8.602, 2.794, 20.187], [3.305, 7.924, 24.307], [5.682, 5.889, 19.791], [3.304, 0.926, 24.302], [9.524, 8.017, 20.756], [8.552, 4.425, 24.305], [4.67, 4.425, 22.833], [9.689, 4.432, 20.796], [8.556, 7.925, 24.309], [8.504, 9.676, 22.351], [2.365, 5.943, 20.432], [5.784, 2.674, 22.548], [3.255, 6.174, 22.35], [6.113, 7.927, 24.359], [9.987, 1.022, 20.713], [0.532, 9.673, 22.547], [7.099, 7.388, 20.128], [4.672, 0.924, 22.831], [7.258, 9.674, 23.938], [5.784, 6.176, 22.545], [9.733, 4.2, 14.043], [5.459, 9.791, 14.927], [2.947, 0.206, 11.657], [1.915, 9.998, 15.3], [7.47, 8.521, 16.84], [0.953, 8.344, 15.192], [10.607, 8.273, 17.181], [7.894, 5.31, 15.612], [5.18, 7.059, 15.669], [2.051, 7.06, 16.34], [10.747, 0.624, 17.523], [5.201, 1.786, 13.608], [4.136, 9.577, 12.383], [5.475, 0.017, 13.23], [6.191, 3.164, 13.923], [0.787, 2.125, 14.88], [4.251, 4.42, 16.452], [6.01, 5.382, 15.824], [3.941, 2.621, 16.923], [10.63, 6.299, 17.454], [6.472, 2.958, 15.785], [2.247, 2.622, 17.701], [1.472, 7.777, 13.443], [9.874, 9.318, 15.037], [6.105, 9.817, 19.097], [0.282, 2.642, 17.15]]}, "run_times": ["melt and quench of 2 cells with the learned potential PET-MAD, 64 runs (170 atoms): 2,696 to 5,265 s each on 4 vCPUs (AMD EPYC, Intel Xeon).", "r²SCAN relaxation, 128 runs (170 atoms): 122 to 1,030 s each on 16 vCPUs (AMD EPYC, Intel Xeon).", "HSE06 single point, 4 runs (170 atoms): 577 to 1,175 s each on 16 vCPUs (Intel Xeon)."]}